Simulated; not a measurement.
{"formula": "ScMgPt2Ga4", "space_group": "Amm2", "property": "orbital make-up of the electronic states", "method": {"name": "r²SCAN, with Löwdin's projections of the states", "program": "our DFT code", "known_error": "In our tests on 61 crystals, our DFT code and VASP agreed within 0.05 eV on a centre and 1 point on a share nine times in ten, but another choice of orbitals often changes a share by 10 to 60% of itself, and typically moves a centre by 0.1 eV, or by 0.3 for an early metal's d and 0.7 for a metal's p."}, "notes": ["Our DFT code projects the states on free atoms' orbitals, made orthogonal by Löwdin's method, and our own script averages over energy, so counts and shares are approximate.", "A shell's centre is the mean energy of the middle 80% of its filled states, over all its element's atoms, and its marks are the means around their 10% and 90% points. Its count includes its share of the bonds, so a formally empty shell has one too.", "Energies are from the Fermi level, and states are counted down to −12 eV, or −17 for Sc 3d, Ga 4s and Ga 4p. A shell may have gaps between its marks, so its centre is a mean and needn't be a level. Weight in a distant band can pull a mark far out, and the centre too.", "Densities of states are of both spins, and are converged to about 5%, except beside narrow peaks and in dips. Those at the Fermi level are averaged over about 0.1 eV, so beside a steep edge they take in its tail.", "The rest of the states lies in shells that aren't named, such as most elements' outer s, or in no orbital, as between the atoms. Most metals' empty p shells aren't projected on, so their neighbours' counts and shares take in part of that weight.", "The d shell of Sc is wide enough to take in part of the neighbours' states, so its weight in the filled states and at the Fermi level can be too high.", "These states are calculated without spin–orbit coupling, which would split Pt 5d."], "values": {"filled_shells": {"Sc 3d": {"electrons_per_atom": 1.8, "centre_eV": -2.32, "lower_mark_eV": -6.4, "upper_mark_eV": -0.3}, "Pt 5d": {"electrons_per_atom": 9.0, "centre_eV": -4.04, "lower_mark_eV": -5.7, "upper_mark_eV": -2.3}, "Ga 4s": {"electrons_per_atom": 1.2, "centre_eV": -6.95, "lower_mark_eV": -9.8, "upper_mark_eV": -2.0}, "Ga 4p": {"electrons_per_atom": 2.4, "centre_eV": -3.66, "lower_mark_eV": -8.0, "upper_mark_eV": -0.6}}, "states_at_the_fermi_level_per_eV_per_atom": 0.34, "mean_states_per_eV_per_atom_in_ranges_from_the_fermi_level": {"−1.5 to 0 eV": 0.41, "−0.3 to 0 eV": 0.36, "0 to 0.3 eV": 0.34, "0 to 1.5 eV": 0.28}, "shares_at_the_fermi_level_percent": {"Ga 4p": 44, "Sc 3d": 27, "Pt 5d": 13, "Ga 4s": 6, "the rest": 10}, "states_at_the_fermi_level_per_eV_per_atom_of_its_element": {"Sc 3d": 0.73, "Pt 5d": 0.17, "Ga 4s": 0.04, "Ga 4p": 0.3}}, "structure": {"cell": {"a": 6.84, "b": 4.135, "c": 9.582}, "sites": [["Sc", "2a", 0, 0, 0], ["Mg", "2b", 0.5, 0, 0.1566], ["Pt", "2a", 0, 0, 0.2863], ["Pt", "2b", 0.5, 0, 0.8711], ["Ga", "4c", 0.2012, 0, 0.71], ["Ga", "4c", 0.2997, 0, 0.445]], "relaxed_in": "r²SCAN", "starting_structure": "a calculated one from the Open Quantum Materials Database"}, "ground_state": {"method": "r²SCAN", "program": "our DFT code", "energy_above_hull_meV_per_atom": 12, "magnetic_order": "none"}, "notes_on_the_results": {"notes": ["Within 1.5 eV of the Fermi level the density of states, per eV and atom and averaged over about 0.1 eV, is highest (0.46) at −1.30 eV. Within 1.5 eV of the Fermi level it is lowest (0.17) at +1.05 eV."]}, "run_times": {"this_property": ["Our DFT code, r²SCAN single point with density of states (8 atoms, 405 k-points, 2,890-point k-mesh for the density of states): 54 s on 16 vCPUs (AMD EPYC)."]}}